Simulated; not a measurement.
{"property": "XPS core-level shifts at a defect", "host": "monoclinic ZrO₂", "formula": "ZrO2", "space_group": "P2_1/c", "defect": "Ga on a site of Zr next to Si on a site of Zr", "symbol": "Ga_Zr–Si_Zr(-1)", "charge": -1, "series": ["Core-level shifts of Ga in monoclinic ZrO₂", "Core-level shifts of Si in monoclinic ZrO₂", "Core-level shifts of the host's atoms around a guest on a site of Zr next to Si on a site of Zr in monoclinic ZrO₂"], "method": "Every value is calculated by DFT, and not measured, in the plane-wave PAW program VASP 6.6.1. The cell has 144 sites, on a lattice from r²SCAN in our DFT code, with one mean-value k-point, a cutoff of 410 eV, a finer grid for the density than usual and the PAW files Ga_d_GW, O, Si_GW and Zr_sv. The start is the lowest state of this charge in an earlier search of many sites, shapes and spins, in r²SCAN and HSE06. Its relaxation is in the meta-GGA r²SCAN, as a closed shell. That state's bonds, charges and core levels are used to choose at most three atoms, within 5.5 Å of the defect. On that structure, r²SCAN, the screened hybrid HSE06 and the GGA PBEsol give each one's binding energy as the difference of two total energies (ΔSCF), without and with a whole core hole. Its electron leaves the cell, the valence electrons relax, and the atoms and the other core electrons are held. The hole has no spin, and there is no spin–orbit coupling. Such an energy holds a constant of the PAW file, so only its shift is given, from a reference in the same supercell. Our own code aligns each cell with the perfect one by its far atoms' core levels, and takes out the potential of a charged defect's images, as Kumagai and Oba's point charges (Phys. Rev. B 89, 195205) in the crystal's calculated static permittivity. Bader charges are from critic2, with the smooth valence density summed in the whole density's basins, so they can differ from all-electron ones. The warm-ups start from neutral atoms' density, which in a charged cell draws a harmless warning from VASP's mixer (BRMIX).", "definitions": "A positive shift is to a higher binding energy. It's that between two peaks of one sample, with one Fermi level, in the limit of few defects. A defect that moves the Fermi level also moves all the peaks together, which isn't counted. A charged defect's own potential is counted, with no screening by free carriers or by a nearby defect of the other sign. The initial-state part is from the Kohn–Sham core level in the ground state, and the screening part is the rest, which is negative where the electrons screen the hole better than at the reference. The final state is the one that an SCF with a closed shell reached, and there are no satellites, widths or intensities. Few atoms lie beside a dilute defect, so a shift doesn't show that its peak could be seen. A small v is a vacancy.", "lab_check": "This method missed its lab check, whose mark was a mean miss of 25%. On 36 shifts of a host's atom with one or two known bonds changed, r²SCAN's mean miss was 0.63 eV, or 56% of the measured shifts' mean size (59% in HSE06 and 52% in PBEsol). Of the 34 that were measured at 0.3 eV or more, it gave 33 the right sign and 1 almost no shift, but it gave the smaller shift of Si–H in silicon the wrong sign. All are lines of O, C, Si, Ge or As, so no metal's line was checked, and none was measured at a lone defect in a bulk crystal. They are of the same bond at a surface, at an interface or in a film, where its strain, screening and charge differ. Our shift was too large in 13 of the 14 where our defect was charged (mostly O–H), and too small in 15 of the 22 where it was neutral. On 6 shifts between two forms of a guest, mostly in heavily doped or implanted samples, r²SCAN's mean miss was 2.55 eV (89%), with every sign right. Most of that miss is from two shifts in SiO₂ between forms of opposite charge, which it made about 2.5 times too large.", "known_error": "In our tests in r²SCAN, a cell about twice as large moved 35 shifts at 16 charged defects by a mean 0.02 eV (1.5% of their mean size) and at most 0.08, and 12 shifts at 6 neutral ones by a mean 0.04 eV (6%) and at most 0.15, at a deep defect in silicon. A cutoff of 600 eV with harder PAW files for the light elements moved 20 shifts by a mean 0.01 eV (0.7%). Like atoms' core levels in the perfect cells differ by up to 0.04 eV, and mostly by under 0.01, so a shift of under 0.1 eV means little. Searching 61 defects again, with three times the random moves, found a lower state at 7 of their 183 stable charges (4%).", "notes": ["In our tests on a few gas molecules, the frozen core of this PAW file for Si made Si 2p shifts about 10% larger than all-electron ΔSCF's in PySCF with bonds to F or Cl, and about 20% with bonds to O."], "lines": [{"line": "Ga 2p", "atom": "Ga1", "which": "the defect's own Ga", "neighbours_in_r²SCAN": "6 O at 1.92 to 2.09 Å", "Bader_charge_in_r²SCAN_e": 2.0, "against": "the line of Ga_Zr(-1) in the same crystal", "shift_eV": {"r²SCAN": -0.08, "HSE06": -0.08, "PBEsol": -0.07}, "agreement_between_methods": "The three methods agree that it's within 0.1 eV of zero. They span 0.01 eV.", "parts_in_r²SCAN_eV": {"initial_state": -0.12, "screening": 0.04}, "alignment_and_images_included_in_r²SCAN_eV": -0.07, "reference_sites_in_r²SCAN": [{"neighbours": "6 O at 1.93 to 2.25 Å", "Bader_charge_e": 1.99}]}, {"line": "Si 2p", "atom": "Si2", "which": "the defect's own Si", "neighbours_in_r²SCAN": "4 O at 1.65 to 1.68 Å", "Bader_charge_in_r²SCAN_e": 3.19, "against": "the line of Si_Zr(0) in the same crystal", "shift_eV": {"r²SCAN": -0.57, "HSE06": -0.61, "PBEsol": -0.54}, "agreement_between_methods": "The three methods agree on the sign. They span 0.07 eV, or 12% of their mean size.", "parts_in_r²SCAN_eV": {"initial_state": -0.63, "screening": 0.06}, "alignment_and_images_included_in_r²SCAN_eV": -0.25, "reference_sites_in_r²SCAN": [{"neighbours": "4 O at 1.64 to 1.71 Å", "Bader_charge_e": 3.17}]}, {"line": "O 1s", "atom": "O4", "which": "the O whose bonds the defect changes most, or one of several such, which is on or near a site of its own, 1.7 Å from the nearest part of the defect", "neighbours_in_r²SCAN": "1 Si at 1.66 Å, 1 Ga at 2.03 Å and 1 Zr at 2.15 Å", "Bader_charge_in_r²SCAN_e": -1.48, "against": "the line of O on the same kind of site in the perfect crystal", "shift_eV": {"r²SCAN": 0.74, "HSE06": 0.73, "PBEsol": 0.66}, "shift_from_the_mean_line_of_all_its_sites_eV": {"r²SCAN": 0.51, "HSE06": 0.48, "PBEsol": 0.44}, "agreement_between_methods": "The three methods agree on the sign. They span 0.08 eV, or 11% of their mean size.", "parts_in_r²SCAN_eV": {"initial_state": 0.23, "screening": 0.51}, "alignment_and_images_included_in_r²SCAN_eV": -0.31, "reference_sites_in_r²SCAN": [{"share": 0.5, "neighbours": "4 Zr at 2.15 to 2.27 Å", "Bader_charge_e": -1.36, "shift_from_the_mean_eV": 0.22}, {"is_this_atom's": true, "share": 0.5, "neighbours": "3 Zr at 2.05 to 2.16 Å", "Bader_charge_e": -1.3, "shift_from_the_mean_eV": -0.22}]}], "structure_in_r²SCAN": {"shape": "One Ga lies 0.30 Å from a 7-fold site of Zr, with 6 O at 1.92 to 2.09 Å. One Si lies 0.74 Å from a 7-fold site of Zr, with 4 O at 1.65 to 1.68 Å. Those two atoms are 3.16 Å apart.", "largest_force_eV_per_Å": 0.03, "triplet_above_the_closed_shell_at_this_structure_and_k_point_eV": 4.22, "nearest_and_most_shifted_atoms": {"columns": "atom, x, y and z (Å from the defect's middle), Bader charge (e), and initial-state shift (eV; Ga 2p, O 1s, Si 2p and Zr 3d) from its own site in the perfect crystal, or for one of the defect's own atoms from its reference", "rows": ["Ga1 0.368 0.949 -1.210 +2.00 -0.12", "Si2 -0.367 -0.949 1.211 +3.19 -0.63", "O3 -1.043 0.102 2.290 -1.51 +0.27", "O4 -0.773 -0.474 -0.325 -1.48 +0.23", "O5 1.267 -0.675 1.086 -1.51 -0.41", "O6 -1.411 -2.262 1.271 -1.50 +0.20", "O7 -1.242 1.981 -1.380 -1.29 -0.29", "O8 1.126 2.005 0.335 -1.35 -0.22", "O9 -0.330 0.134 -2.928 -1.30 -0.31", "O10 1.907 -0.272 -1.806 -1.36 -0.34", "O11 1.519 2.351 -2.238 -1.35 -0.18", "O12 1.224 -3.147 0.345 -1.29 -0.65", "Zr13 -2.434 -1.802 -0.643 +2.65 +0.01", "O14 1.286 -0.170 3.584 -1.29 -0.82", "O15 0.766 -2.957 3.179 -1.30 -0.78", "Zr16 -2.042 1.226 -3.226 +2.66 -0.29", "Zr17 2.214 -3.972 2.068 +2.67 -0.37", "Zr18 1.809 -1.845 4.681 +2.66 -0.39", "Zr19 0.461 -4.490 -0.980 +2.65 -0.38", "O20 3.122 -3.267 3.932 -1.30 -0.37"]}, "references": {"Ga_Zr(-1)": "One Ga lies on a 7-fold site of Zr, with 6 O at 1.93 to 2.25 Å.", "Si_Zr(0)": "One Si lies 0.74 Å from a 7-fold site of Zr, with 4 O at 1.64 to 1.71 Å."}, "primitive_cell_Å": ["5.1534 0.0000 -0.0098", "0.0000 5.2249 0.0000", "-0.8617 0.0000 5.2606"], "supercell_matrix": [[-1, -2, -1], [1, -2, 1], [-2, 1, 1]], "nearest_image_Å": 12.5}, "run_times": ["r²SCAN relaxation in VASP, with core levels and a triplet's single point, 3 runs (144 atoms): 1,127 to 2,057 s each on 16 vCPUs (AMD EPYC, Intel Xeon).", "r²SCAN relaxation of the perfect cell in VASP, with core levels (144 atoms): 244 s on 16 vCPUs (Intel Xeon).", "r²SCAN single point in VASP, and its Bader charges in critic2, 4 runs (144 atoms): 298 to 491 s each on 16 vCPUs (AMD EPYC, Intel Xeon).", "r²SCAN single points without a core hole and with each, in VASP, from a semilocal warm-up, 4 runs (144 atoms): 300 to 1,074 s each on 16 vCPUs (AMD EPYC, Intel Xeon).", "HSE06 single point without a core hole, in VASP, from a semilocal warm-up, 4 runs (144 atoms): 681 to 2,114 s each on 16 vCPUs (AMD EPYC, Intel Xeon).", "HSE06 single point with a core hole, in VASP, from a semilocal warm-up, 7 runs (144 atoms): 781 to 1,399 s each on 16 vCPUs (AMD EPYC, Intel Xeon).", "PBEsol single points without a core hole and with each, in VASP, from a semilocal warm-up, 4 runs (144 atoms): 292 to 604 s each on 16 vCPUs (AMD EPYC, Intel Xeon).", "PBEsol single point without a core hole, in VASP, from a semilocal warm-up (144 atoms): 203 s on 16 vCPUs (AMD EPYC)."]}